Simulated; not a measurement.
{"fragment": "SiCl4", "formula": "SiCl4", "face": "IrSi(011)", "about": "Part of a network of reactions for the thermal atomic layer deposition of IrSi on itself. The slab was cut from the crystal at rev-vdW-DF2's lattice (a = 5.556, b = 3.295, c = 6.265 Å), and is 7.4 Å thick, with its lowest 50% of atoms held and Si outermost. In rev-vdW-DF2 it had the lowest surface energy, by only 1 to 3%, of 38 endings of 9 low-index faces that aren't polar, each in its smallest cell, at chemical potentials midway between those of the film's equilibria with its two neighbouring solids. In rev-vdW-DF2's tests of this slab with Cl, CO and an adatom, a finer k-mesh than the energies' moved an energy of adsorption by up to 0.03 eV (1.6%), and more held layers by 0.07 eV (4.1%), where the percentages are of those energies' mean size.", "method": "Plane-wave PAW DFT. rev-vdW-DF2 made the structures and vibrations, from starts that learned potentials proposed, and r²SCAN+rVV10, optB88-vdW and RPBE are single points on those structures. optB88-vdW is close kin to rev-vdW-DF2, so their agreement shows little, and RPBE has no dispersion, so it binds large fragments too weakly. A star marks what is adsorbed. Each fragment is alone in its cell on a clean face, where a film that grows is crowded and rough. Energies are electronic, with no zero-point energy unless they say so. The slab is Ir48Si48, with its lowest 48 atoms held, in a cell of 1.57 nm² by 27.5 Å, with a dipole correction. Its k-mesh is 2×2 shifted for structures and 2×2 shifted for energies, which are extrapolated from a Gaussian smearing of 0.2 eV. Each energy had a search for lower electronic states. rev-vdW-DF2's also tested for a magnet, and the other methods have spin only where it found one. Free molecules and solids were relaxed in rev-vdW-DF2 too, in cells and meshes of their own, and each method has one cutoff for them and the slab. Atoms count as bonded within 1.22 times the sum of their covalent radii plus 0.1 Å, and hollows of different stacking aren't told apart. Wavenumbers are with the slab held still, so by the reduced mass the stretch of a bond to one of its atoms is too low, by up to about half where that atom is much the lighter.", "search": "The learned potential PET-MAD relaxed 112 starts, which were made by bringing the free molecule down onto the face, so a form that lies behind a barrier isn't among them. It then tried 96 changes to the lowest. Another learned potential relaxed 144 more starts. DFT relaxed 5 of the proposed structures.", "known_errors": ["Against 9 binding energies of H, O and small molecules on Ru, Rh and Ir, derived from measurements, the mean absolute error was 0.33 eV (29% of the mean size) in rev-vdW-DF2, 0.49 (43%) in r²SCAN+rVV10, 0.33 (29%) in optB88-vdW and 0.29 (25%) in RPBE. In rev-vdW-DF2, all of them were too strong. RPBE's error is mostly that of NH₃ and two alkanes, which it binds too weakly or not at all. In rev-vdW-DF2, 7 differences between them of over 0.2 eV (0.61 on average) were 25% off, and 100% had the right sign. So rev-vdW-DF2 missed our pass mark (0.2 eV and 25%, with differences under 50% off and 85% right in sign). Trends between faces are barely tested. No measured case had a halogen, a precursor or a large ligand, or was on Mo or a compound.", "A random 75 early fragments were searched again, about three times as hard and from another seed. In rev-vdW-DF2 that found a state over 0.1 eV lower (3% of a mean formation energy) in 6 of them, by at most 0.8 eV. The larger ones among them had had about 50 to 65 starts on PET-MAD, where later ones have 112."], "adsorption_energy_eV": {"reaction": "SiCl4(g) → SiCl4*", "rev-vdW-DF2": -0.44, "r²SCAN+rVV10": -0.52, "optB88-vdW": -0.55, "RPBE": 0.28, "range": "0.83 eV, 185% of their mean size (0.11 eV without RPBE)", "signs": "differ, but only by RPBE's"}, "formation_energy_eV": {"reaction": "4 HCl(g) + SiH4(g) → SiCl4* + 4 H2(g)", "rev-vdW-DF2": -3.59, "r²SCAN+rVV10": -3.85, "optB88-vdW": -3.8, "RPBE": -2.47, "range": "1.38 eV, 40% of their mean size (0.26 eV without RPBE)", "signs": "agree"}, "desorption": {"about": "Whole, by detailed balance with an ideal gas, assuming that every collision sticks with no barrier, on 15 sites a nm². It may react sooner. The adsorbate's atoms vibrate harmonically on a rigid slab, with imaginary modes and those under 50 cm⁻¹ raised to that, which understates the entropy of what is loosely bound.", "°C": [200, 300, 400], "rev-vdW-DF2_zero_point_change_on_adsorbing_eV": 0.02, "free_energy_of_adsorption_at_10_Pa_eV": {"rev-vdW-DF2": [0.74, 0.97, 1.19], "r²SCAN+rVV10": [0.65, 0.88, 1.11], "optB88-vdW": [0.63, 0.86, 1.08]}, "log10_rate_constant_per_s": {"rev-vdW-DF2": [11.6, 12.3, 12.6], "r²SCAN+rVV10": [10.7, 11.5, 12.0], "optB88-vdW": [10.5, 11.3, 11.8], "range": [1.1, 1.0, 0.8]}, "unbound_at_this_structure_or_too_weakly_bound_for_a_rate_in": ["RPBE"]}, "in_rev-vdW-DF2": {"bonded": "no bond to the slab", "bonds_to_the_slab_Å": "none, and the nearest contact is 3.65 Å", "own_bonds_Å": {"Cl1–Si2": 2.04, "Si2–Cl3": 2.04, "Si2–Cl4": 2.04, "Si2–Cl5": 2.04}, "bader_charge_e": -0.04, "bader_charges_e": {"Cl1": -0.73, "Si2": 2.86, "Cl3": -0.73, "Cl4": -0.73, "Cl5": -0.71}, "work_function_eV": {"clean": 4.95, "with_it": 4.85}, "largest_move_of_a_slab_atom_Å": 0.02, "wavenumbers_cm-1": "8 15 22 33 35 37 139 139 203 207 207 392 575 576 590", "poses_and_their_eV_above_it_on_the_structures_mesh": [["no bond to the slab", 0.0], ["no bond to the slab", 0.04], ["no bond to the slab", 0.05]], "structure_Å": "Cl1 0.00 0.00 2.79; Si2 0.13 1.84 3.66; Cl3 1.61 2.92 2.77; Cl4 -1.65 2.82 3.43; Cl5 0.53 1.63 5.64"}, "run_times": ["a search for a fragment's poses with the learned potential PET-MAD (101 atoms): 431 s on 16 vCPUs (AMD EPYC).", "relaxations with a learned potential, and not DFT (101 atoms): 14 s on one shared H100.", "rev-vdW-DF2 relaxation of a slab, 6 runs (96 to 101 atoms): 55 to 860 s each on 16 vCPUs (AMD EPYC, Intel Xeon).", "rev-vdW-DF2 single point on a slab, with a search for lower electronic states, 3 runs (96 to 101 atoms): 26 to 360 s each on 16 vCPUs (AMD EPYC, Intel Xeon).", "r²SCAN+rVV10 single point on a slab, with a search for lower electronic states, 2 runs (96 to 101 atoms): 161 to 164 s each on 16 vCPUs (AMD EPYC).", "optB88-vdW single point on a slab, with a search for lower electronic states, 2 runs (96 to 101 atoms): 31 to 55 s each on 16 vCPUs (AMD EPYC).", "RPBE single point on a slab, with a search for lower electronic states, 2 runs (96 to 101 atoms): 25 to 26 s each on 16 vCPUs (AMD EPYC).", "rev-vdW-DF2 force constants of an adsorbate by finite differences in the DFT code (101 atoms): 830 s on 16 vCPUs (Intel Xeon)."]}